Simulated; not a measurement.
{"step": "SiH2I2* → SiHI2* + H*", "covered_by": "N(CH3)2*, 5 in the cell, or 3.7 a nm²", "face": "C54-TiSi₂(111)", "about": "Part of a network of reactions for the thermal atomic layer deposition of TiSi2 on itself. The slab was cut from the crystal at rev-vdW-DF2's lattice (a = 4.805, b = 8.267, c = 8.541 Å), and is 6.9 Å thick, with its lowest 42% of atoms held and Si outermost. In rev-vdW-DF2 it had the lowest surface energy of 26 endings of 9 low-index faces that aren't polar, each in its smallest cell, at chemical potentials midway between those of the film's equilibria with its two neighbouring solids. In rev-vdW-DF2's tests of this slab with Cl, CO and an adatom, a finer k-mesh than the energies' moved an energy of adsorption by up to 0.01 eV (1.1%), a wider cell (where the site was the same) by 0.006 eV (0.5%), and more held layers by 0.04 eV (3.5%), where the percentages are of those energies' mean size. The film is taken to be this form of the crystal, though it may grow in another, or be amorphous.", "method": "Plane-wave PAW DFT in our DFT code. rev-vdW-DF2 made the structures and vibrations, from starts that learned potentials proposed, and r²SCAN+rVV10, optB88-vdW and RPBE are single points on those structures. optB88-vdW is close kin to rev-vdW-DF2, so their agreement shows little. RPBE has no dispersion, so it binds large fragments too weakly, to the slab and to each other. A star marks what is adsorbed. Energies are electronic, with no zero-point energy unless they say so. PET-MAD ran with D3 dispersion. The slab is Ti24Si48, with its lowest 30 atoms held, in a cell of 1.36 nm² by 25 Å, with a dipole correction. Its k-mesh is 2×2 shifted for structures and 3×3 for energies, which are extrapolated from a Gaussian smearing of 0.2 eV. Each energy had a search for lower electronic states. rev-vdW-DF2's also tested for a magnet, and the other methods have spin only where it found one. In a bond or a structure the slab's atoms are marked (s) and the layer's (l), and z is from the slab's highest atom under the layer alone. Atoms count as bonded within 1.22 times the sum of their covalent radii plus 0.1 Å, and hollows of different stacking aren't told apart. Wavenumbers are with the slab held still, so by the reduced mass the stretch of a bond to one of its atoms is too low, by up to about half where that atom is much the lighter. The layer is held still too, so the stretch of a heavy atom's bond to one of its light atoms can be several times too low. The layer's copies are spectators, and whatever the equation names is added to them. Every structure has that same count, which stay whole on the slab but are arranged anew, and its energy is taken against the layer alone, as its own search arranged it, which needn't be the lowest way. What is added can squeeze the spectators into the rest of a small cell, which can cost more than on a wide face at this coverage. Only a metal atom that is added, bare or in a complex, may bond to spectators, and not if one of its ligands is their like. Any other bond to one counts as another species, and so as another step. Whether such a layer would form, or last at a process's temperature, isn't tested here. Each reactant and product is at its lowest found, in a cell of its own with the whole layer. But SiH2I2* was sought by landing the free molecule, so a lower form may lie behind a barrier. A path may pass through such a form, and the values still count from the given one.", "the_layer_alone_in_rev-vdW-DF2": {"copies_by_their_bonds": {"N to 1 Si and 1 Ti": 3, "N to 1 Si": 2}}, "search": "The learned potential PET-MAD began 18 scans and 40 guesses with the bonds half made, tried tops in 80 further arrangements of the spectators, and refined the lowest. DFT tried 2 of its lowest paths, and a lower one may exist. Moves between sites, of the spectators too, are taken to be faster than the step.", "known_errors": ["Against 15 barriers of small molecules on Ru, Rh, Ir and NiAl, derived from measurements (three are those of functionals that match molecular beams, one of them RPBE), the mean absolute error was 0.41 eV (46% of the mean size) in rev-vdW-DF2, 0.50 (55%) in r²SCAN+rVV10, 0.35 (39%) in optB88-vdW and 0.16 (18%) in RPBE. On average rev-vdW-DF2 put the 7 from the gas 0.56 eV (77%) too low, the 5 splittings on the surface 0.29 eV (31%) too low and the 3 recombinations 0.28 eV (22%) too high. In rev-vdW-DF2, 29 differences between them of over 0.2 eV (0.87 on average) were 58% off, and 86% had the right sign. So rev-vdW-DF2 missed our pass mark (0.2 eV and 25%, with differences under 50% off and 85% right in sign). RPBE met it. Trends between faces are barely tested. No measured case had a halogen, a precursor or a large ligand, or was on Mo or a silicide.", "That check is of clean faces. Among spectators only two values were checked, water's binding among O on Ru and CO's barrier to burning among O on Rh (with 0.44 of a layer, against the measured 0.5), and the mean absolute error was 0.18 eV (20% of the mean size) in rev-vdW-DF2, 0.33 (37%) in r²SCAN+rVV10, 0.18 (21%) in optB88-vdW and 0.27 (30%) in RPBE. These are too few for a pass.", "A lower arrangement may exist. A fragment that is no step's reactant has seldom had such a start.", "Of 161 random states and tops on covered faces, a search twice as long from another seed found one lower by over 0.1 eV for 29 (18%), by 1.12 eV at most, and only a higher one for 25. It found one for 1 of the 2 that had none.", "In 14 random cases with no spin in the narrower cells, VASP's r²SCAN+rVV10 gave the saddles' heights over their two ends within 0.008 eV of this program's on average (1.0% of their mean size), and 0.04 eV at worst."], "outcome": "The top is a saddle that was converged on DFT's forces, with a negative curvature along its mode. DFT relaxations from its two sides gave the structures before and after it. Those could stop at 0.05 eV/Å, so either may be a shelf and no true minimum.", "top_above_the_reactants_eV": {"covered": {"rev-vdW-DF2": 1.01, "r²SCAN+rVV10": 1.11, "optB88-vdW": 1.02, "RPBE": 1.41, "range": "0.40 eV, 35% of their mean size (0.10 eV without RPBE)"}}, "top_above_the_free_molecule_eV": {"covered": {"rev-vdW-DF2": 0.57, "r²SCAN+rVV10": 0.66, "optB88-vdW": 0.43, "RPBE": 1.67, "range": "1.24 eV, 149% of their mean size (0.23 eV without RPBE)", "signs": "agree"}}, "top_above_the_products_eV": {"covered": {"rev-vdW-DF2": 1.51, "r²SCAN+rVV10": 1.57, "optB88-vdW": 1.41, "RPBE": 0.66, "range": "0.91 eV, 71% of their mean size (0.16 eV without RPBE)"}}, "reaction_energy_eV": {"covered": {"rev-vdW-DF2": -0.5, "r²SCAN+rVV10": -0.46, "optB88-vdW": -0.39, "RPBE": 0.75, "range": "1.25 eV, 238% of their mean size (0.11 eV without RPBE)", "signs": "differ, but only by RPBE's"}, "clean": {"rev-vdW-DF2": -0.89, "r²SCAN+rVV10": -0.86, "optB88-vdW": -0.79, "RPBE": -0.71}}, "rates": {"about": "By transition-state theory, at kT/h over the highest in free energy of the top and the two sides, with no tunnelling, diffusion or count of equivalent paths. Where two fragments meet, a constant is per site, and is to be multiplied by both coverages. The adsorbate's atoms vibrate harmonically on a rigid slab, with imaginary modes and those under 50 cm⁻¹ raised to that, which understates the entropy of what is loosely bound. They leave out the layer's own vibrations and the entropy of its arrangements.", "°C": [200, 300, 400], "forward": {"rev-vdW-DF2_zero_point_change_to_the_top_eV": -0.13, "rev-vdW-DF2_prefactor_over_the_top_at_300_°C_per_s": "1.2e+13", "log10_rate_constant_per_s": {"rev-vdW-DF2": [3.6, 5.3, 6.5], "r²SCAN+rVV10": [2.5, 4.4, 5.8], "optB88-vdW": [3.4, 5.2, 6.4], "RPBE": [-0.7, 1.8, 3.5], "range": [4.3, 3.5, 3.0], "range_without_RPBE": [1.1, 0.9, 0.7]}}, "backward": {"rev-vdW-DF2_zero_point_change_to_the_top_eV": -0.1, "rev-vdW-DF2_prefactor_over_the_top_at_300_°C_per_s": "3.0e+13", "log10_rate_constant_per_s": {"rev-vdW-DF2": [-1.7, 1.0, 3.0], "r²SCAN+rVV10": [-2.3, 0.5, 2.5], "optB88-vdW": [-0.6, 1.9, 3.7], "RPBE": [7.4, 8.5, 9.3], "range": [9.7, 8.0, 6.8], "range_without_RPBE": [1.7, 1.4, 1.2]}}, "from_the_gas": {"about": "Of an ideal gas that is trapped at every collision, and then either leaves or takes this step, on 15 sites a nm². It assumes a free way to where the path begins, which may be a ready hole in the layer, so the real chance may be orders of magnitude lower.", "collisions_per_site_and_s_at_10_Pa": [4800.0, 4400.0, 4000.0], "log10_chance_per_collision_if_the_way_in_is_free": {"rev-vdW-DF2": [-9.3, -8.2, -7.3], "r²SCAN+rVV10": [-10.2, -8.9, -8.0], "optB88-vdW": [-7.8, -6.9, -6.3], "RPBE": [-20.9, -17.8, -15.5], "range": [13.1, 10.9, 9.2], "range_without_RPBE": [2.4, 2.0, 1.7]}}}, "in_rev-vdW-DF2": {"apart": {"SiH2I2*": "it lies clear of the slab", "H*": "H to 1 Si and 1 Ti", "SiHI2*": "Si to 2 Si and 1 Ti"}, "along_the_path": {"before": {"eV_against_the_top_on_the_structures_mesh": -0.99, "parting_Si2–H3_Å": 1.49, "bonded": "it lies clear of the slab"}, "top": {"eV_against_the_top_on_the_structures_mesh": 0.0, "parting_Si2–H3_Å": 2.36, "bonded": "H to 1 Si"}, "after": {"eV_against_the_top_on_the_structures_mesh": -0.82, "parting_Si2–H3_Å": 2.98, "bonded": "Si to 1 Si; H to 1 Si and 1 Ti"}}, "at_the_top": {"bonds_to_the_slab_Å": {"H3–Si(s)": [1.63]}, "own_bonds_Å": {"I1–Si2": 2.56, "Si2–H4": 1.52, "Si2–I5": 2.58}, "bader_charge_e": -0.91, "bader_charges_e": {"I1": -0.49, "Si2": 1.19, "H3": -0.49, "H4": -0.64, "I5": -0.48}, "work_function_eV": {"the_layer_alone": 3.29, "with_it": 4.66}, "wavenumbers_cm-1": "696i 22 28 32 36 41 74 93 276 300 533 607 691 1374 2000", "to_the_nearest_spectators_Å": ["H4–C(l) 2.72", "I5–H(l) 2.92", "I1–H(l) 3.15"], "structure_Å": "I1 0.00 0.00 4.38; Si2 1.97 -1.05 3.13; H3 1.97 -0.33 0.88; H4 1.61 -2.51 3.37; I5 3.94 -0.97 4.80; Si(s) 1.16 -1.11 -0.30; C(l) -0.42 -3.90 2.22; H(l) 3.44 1.50 3.31; H(l) -2.18 -0.16 2.11"}}, "notes": ["On the clean face's lowest proposed path DFT found no saddle, as it only falls towards the products, so there is no top to compare.", "SiH2I2* is bound differently on the clean face (I to 1 Ti), so the two faces' values are of unlike states.", "In RPBE the reactant lies above the free molecule at this structure, so barriers and rates from that state mean little there."], "doubts": ["Some of these results are doubtful; see the notes after them."], "notes_on_the_results": {"doubts": ["On PET-MAD 11 of 56 starts of SiH2I2* broke up, so it may split where it reaches the slab, as most of those starts put it in a ready hole in the layer. Its state is only the lowest that stayed whole.", "SiH2I2* on the clean face has a pose 0.46 eV lower in rev-vdW-DF2 that counts as broken, though its Si–H distance is only 2.06 Å, so its energy depends on where a bond is taken to end.", "In rev-vdW-DF2 2 of 5 starts of SiH2I2* on the clean face didn't stay as they were. The lowest of those became SiHI2* + H*, 0.46 eV below the given state, which may be short-lived.", "On PET-MAD 17 of 112 starts of SiH2I2* on the clean face broke up, so it may split as it lands. Its state is only the lowest that stayed whole."]}, "run_times": ["a search for a fragment's layers with the learned potential PET-MAD (180 atoms): 5,243 s on 16 vCPUs (AMD EPYC).", "anneals by molecular dynamics, and relaxations with a learned potential, and not DFT (117 atoms): 127 s on one shared H100.", "relaxations with a learned potential, and not DFT (117 atoms): 2 s on one shared H100.", "rev-vdW-DF2 relaxation of a slab in our DFT code, 4 runs (117 atoms): 136 to 201 s each on 16 vCPUs (AMD EPYC).", "rev-vdW-DF2 single point on a slab in our DFT code, with a search for lower electronic states, 3 runs (117 to 122 atoms): 78 to 337 s each on 16 vCPUs (AMD EPYC, Intel Xeon).", "a search for a fragment's poses with the learned potential PET-MAD (77 atoms): 744 s on 16 vCPUs (AMD EPYC).", "a search for a step's saddles with the learned potential PET-MAD, 2 runs (77 to 122 atoms): 1,376 to 3,577 s each on 16 vCPUs (AMD EPYC, Intel Xeon).", "a search for a fragment's poses among spectators with the learned potential PET-MAD (122 atoms): 756 s on 16 vCPUs (Intel Xeon).", "rev-vdW-DF2 search for a saddle and its ends in our DFT code, with the learned potential PET-MAD choosing the steps (122 atoms): 760 s on 16 vCPUs (Intel Xeon).", "r²SCAN+rVV10 single point on a slab in our DFT code, with a search for lower electronic states, 2 runs (117 to 122 atoms): 158 to 179 s each on 16 vCPUs (AMD EPYC).", "optB88-vdW single point on a slab in our DFT code, with a search for lower electronic states, 2 runs (117 to 122 atoms): 63 to 179 s each on 16 vCPUs (AMD EPYC, Intel Xeon).", "RPBE single point on a slab in our DFT code, with a search for lower electronic states, 2 runs (117 to 122 atoms): 38 to 45 s each on 16 vCPUs (AMD EPYC).", "rev-vdW-DF2 force constants of an adsorbate by finite differences in our DFT code (122 atoms): 809 s on 16 vCPUs (Intel Xeon)."]}